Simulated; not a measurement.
{"formula": "ZnSnO3", "space_group": "R-3", "property": "point defect", "of": {"defect": "interstitial H"}, "method": {"name": "DD-RSH-CAM supercell at one k-point, with the atoms held where r²SCAN left them after a search in PBEsol, and corrected for its size", "program": "VASP 6.6.1, with our DFT code for the band gap and the permittivities, and pydefect 0.10.1 for the correction", "known_error": "Hydrogen's levels were 0.13 eV from measured ones on average in eight semiconductors, though in wide gaps it came out deep where a shallow state is also seen."}, "notes": ["Charges from +1 to −1 were calculated, in a supercell of 80 atoms whose images lie 10.6 Å apart. There, at one mean-value k-point, away from Γ, VASP relaxed ten defect structures with PBEsol, and then, with r²SCAN, the best at each charge that the defect held. A relaxation stops, often at its first step in the second functional, once it is predicted to gain under 4 meV more in the first or 8 meV in the second, and that gain is counted. One that runs out of steps may have up to 50 meV left. The size correction (after Kumagai and Oba) uses a static permittivity of 11.8 to 17.7 by axis.", "VASP then ran DD-RSH-CAM on four of the defect's structures and on the perfect cell, with the atoms held. Those are the states that were stable in r²SCAN or might become so, and the hybrid hasn't tested any other charge. The valence-band top is the perfect cell's highest level, moved by r²SCAN's step from its k-point to the true top, and the gap of 4.6 eV is DD-RSH-CAM's by our DFT code. These values leave out spin–orbit coupling, which hardly changes the ground state's gap. DD-RSH-CAM's share of exact exchange falls from 100% at short range to 24% at long range, which is the inverse of the crystal's electronic permittivity, and is half way between at 0.3 Å.", "Only its likeliest places were calculated, so a lower one may have been missed. Only the nearest neighbours are listed, so longer bonds may be left out.", "The remaining notes are on the crystal's structure and ground state.", "A real form can lie above another if it is made at high pressure or temperature. DFT can also misrank two forms, as r²SCAN puts rutile above anatase, and hcp Co above bcc.", "The gap of an oxide of Zn, Cd, In or tetravalent Sn in r²SCAN is often half the real one."], "caution": "Some of these results are doubtful; see the notes after them.", "structure": {"cell": {"a": 5.3, "c": 14.058}, "sites": [["Zn", "6c", 0, 0, 0.1351], ["Sn", "6c", 0, 0, 0.3503], ["O", "18f", 0.0074, 0.3061, 0.2519]], "relaxed_in": "r²SCAN", "starting_structure": "a calculated one from the Materials Project"}, "values": {"host_band_gap_eV": 4.64, "stable_charges": [1, 0], "transition_levels": [{"charges": "+1/0", "above_valence_band_eV": 4.62, "below_conduction_band_eV": 0.02, "kind": "shallow donor"}]}, "ground_state": {"method": "r²SCAN", "program": "our DFT code", "energy_above_hull_meV_per_atom": 55, "magnetic_order": "none"}, "notes_on_the_results": {"notes": ["As the Fermi level rises through the gap, the defect's charge goes from +1 to 0. (+1/0) is shallow: no deeper state of its electron was found, and a hydrogen-like model with a calculated band mass of 0.23 free-electron masses binds it by roughly 0.017 eV. No negative state was found to be stable in the gap.", "Counting from the valence-band top, the study from r²SCAN's energies, in HSE06's gap of 3.4 eV, has (+1/0) shallow, about 0.017 eV from the conduction-band bottom by a hydrogen-like model.", "At a charge of +1, it has 1 O at 1.00 Å.", "These further numbers aren't settled. Another state at a charge of 0 isn't counted, since some of the charge is in a band. If it is counted, then by DD-RSH-CAM's own states, at +1, 0 and −1, (+1/0) lies 0.66 eV inside the conduction band. The energy of so spread an electron depends on the cell. At its one k-point, the perfect crystal's lowest empty level lies 1.14 eV above the conduction-band bottom, and the electron gains up to 0.43 eV by exchange with itself.", "A shallow level's depth isn't the hybrid's own, since the model takes its mass and permittivity from the study in r²SCAN. In our tests on nine oxides of Zn, Cd or main-group metals, DD-RSH-CAM's gap was always wider than the measured one, by 0.7 eV on average. So this gap may be too wide, and levels may lie nearer one edge or both than is given.", "The remaining notes are on the crystal's structure and ground state.", "Another structure of this formula, one from the Materials Project in space group R3c, lies 23 meV per atom below the crystal."]}, "run_times": {"this_property": ["Our DFT code, r²SCAN DFPT permittivity and Born charges with their ground state (10 atoms, 5×5×5 k-mesh, further k-points of its own for the field's response): 15 s on 16 vCPUs (AMD EPYC).", "Our DFT code, RPA@r²SCAN dielectric matrix at one q-point with its ground state (10 atoms, 4 k-points, 1,023 empty bands, 150 eV screening cutoff): 9 s on 16 vCPUs (AMD EPYC).", "Our DFT code, DD-RSH-CAM single point (10 atoms, 98 k-points): 36 s on 16 vCPUs (AMD EPYC).", "Our DFT code, DD-RSH-CAM's screened stand-in single point with band energies (10 atoms, 98 k-points, bands at 1 k-point): 33 s on 16 vCPUs (AMD EPYC).", "Our DFT code, r²SCAN single point (10 atoms, 98 k-points): 5 s on 4 vCPUs (AMD EPYC).", "Our DFT code, HSE06 single point with band energies (10 atoms, 98 k-points, bands at 1 k-point): 27 s on 16 vCPUs (AMD EPYC).", "Our DFT code, r²SCAN single point with band energies (10 atoms, 196 k-points, bands at 4 k-points): 8 s on 4 vCPUs (AMD EPYC).", "Our DFT code, r²SCAN DFPT Γ-point phonons, permittivity and Born charges with their ground state (10 atoms, 5×5×5 k-mesh, further k-points of its own for the field's response): 19 s on 16 vCPUs (AMD EPYC).", "pydefect, finite-size charge corrections, 12 runs: 2 to 3 s each on 4 vCPUs, summing to 25 s.", "Its runs, timed or not, include those on the perfect crystal, and the semilocal search for the defect's structures."]}}